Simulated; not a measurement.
{"formula": "Sc4RhIn3", "space_group": "P4/mmm", "property": "magnetic moments under pressure", "method": {"name": "r²SCAN, from cells of slightly less and more volume with the shape and atoms relaxed, at 0 K", "program": "dft", "known_error": "In our tests of r²SCAN on three strongly magnetic metals, the net moment's fall with pressure was within 12% of the measured one in two of them, but three times too small in YFe₂, and in 29 crystals whose d ln m/d ln V was 1 or more, another meta-GGA found no magnetic order in half, and typically differed by a factor of two in the rest."}, "notes": ["The remaining notes are on the crystal's structure and ground state.", "r²SCAN can give a metal moments that are too large, or that the real one lacks, and can choose the wrong order."], "caution": "The crystal's structure or ground state is in some doubt; see the notes after the results.", "structure": {"cell": {"a": 3.186, "c": 16.49}, "sites": [["Sc", "2g", 0, 0, 0.0988], ["Sc", "2g", 0, 0, 0.3671], ["Rh", "1c", 0.5, 0.5, 0], ["In", "1d", 0.5, 0.5, 0.5], ["In", "2h", 0.5, 0.5, 0.2354]], "relaxed_in": "r²SCAN", "starting_structure": "a calculated one from the Alexandria database"}, "values": {"log_moment_slope_with_log_volume": 0.64, "hydrostatic_bulk_modulus_GPa": 81.7}, "ground_state": {"method": "r²SCAN", "program": "dft", "energy_above_hull_meV_per_atom": 17, "magnetic_order": "antiferromagnetic", "kind_of_order_is_decided_in_this_method": false}, "notes_on_the_results": {"notes": ["With 2% less and more volume (steps of 0.02 in ln V), and the shape and atoms relaxed, in the same magnetic order, the pressure changes by +1.71 and −1.56 GPa, which is a bulk modulus of 81.7 GPa. Each 1% of volume changes a by 0.34% and c by 0.32%.", "The integral of the spin density's size, which is 0.15 μB per atom, changes by −1.28% when squeezed and by +1.28% when stretched, so d ln m/d ln V is 0.64.", "The remaining notes are on the crystal's structure and ground state.", "The magnetic order is undecided, since the lowest states are too close to rank with confidence."]}, "run_times": {"this_property": ["r²SCAN relaxation in a fixed cell, 7 runs (16 atoms, 242 k-points, spin-polarised): from 28 s (1 step) to 67 s (4 steps) on 16 vCPUs (AMD EPYC), summing to 4.9 min."]}}